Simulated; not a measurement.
{"formula": "Li2AgPO4", "space_group": "I-42m", "property": "electric field gradients and quadrupole couplings", "method": {"name": "r²SCAN", "program": "dft", "known_error": "In our tests on 74 crystals, 83 quadrupole couplings of various elements lay typically 10% from the measured ones, and within 25% four times in five, though small ones can be far off."}, "notes": ["The gradients are for atoms at rest. Vzz is the tensor's principal value of largest size. A coupling is the size of eQVzz/h, for the isotope's tabulated quadrupole moment Q (Stone, IAEA, INDC(NDS)-0833, 2021).", "The remaining notes are on the crystal's structure and ground state.", "r²SCAN puts Cu's and Ag's filled d levels too high, so such a compound's gap is typically 0.8 to 1.5 eV too narrow, and can close."], "structure": {"cell": {"a": 4.827, "c": 7.415}, "sites": [["Li", "4d", 0, 0.5, 0.25], ["Ag", "2a", 0, 0, 0], ["P", "2b", 0, 0, 0.5], ["O", "8i", 0.1828, 0.1828, 0.3765]], "relaxed_in": "r²SCAN", "starting_structure": "a calculated one from the Alexandria database"}, "values": {"sites": {"Li": {"Vzz_1e21_V_per_m2": 0.126, "asymmetry": 0.0, "Vzz_axis": "along c", "isotope": "7Li", "quadrupole_coupling_size_MHz": 0.122, "highest_NQR_line_MHz": 0.061}, "Ag": {"Vzz_1e21_V_per_m2": 8.72, "asymmetry": 0.0}, "P": {"Vzz_1e21_V_per_m2": -0.38, "asymmetry": 0.0}, "O": {"Vzz_1e21_V_per_m2": 8.21, "asymmetry": 0.17, "isotope": "17O", "quadrupole_coupling_size_MHz": 5.08, "highest_NQR_line_MHz": 1.51}}}, "ground_state": {"method": "r²SCAN", "program": "dft", "energy_above_hull_meV_per_atom": 22, "magnetic_order": "none"}, "run_times": {"this_property": ["r²SCAN single point with electric field gradients (8 atoms, 432 k-points): 11 s on 4 vCPUs (Intel Xeon)."]}}